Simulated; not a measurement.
{"formula": "YAlO3", "space_group": "P6_3/mmc", "property": "the gap and the moments in a hybrid functional", "method": {"name": "a hybrid functional, starting from the crystal as relaxed in r²SCAN", "program": "dft", "settings": {"hybrid": "PBE0"}, "run_in": "PBE0", "as_run": ["The DFT code calculated the crystal as relaxed in r²SCAN, with no atom moved, in PBE0, which has 25% exact exchange at every range, with the rest of exchange and correlation from PBE."], "in_general": "Bands and any moments are made self-consistent in the hybrid from the ground state's magnetic order, with atoms held and without spin–orbit coupling. The less a crystal screens, the more exact exchange it needs. In our tests against 125 nonmagnetic solids' measured gaps, HSE06 was mostly nearer where PBE0 gave under 5 eV, which averaged 0.5 too wide. PBE0 was nearer above. Beyond 6.5 eV both fell short. The DFT code gives the levels and the moments, and our own scripts find the band edges among them.", "caveats": ["This hexagonal YAlO₃ follows an early report. A later study finds that compound to hold carbonate."]}, "notes": ["The DFT code calculated the crystal as relaxed in r²SCAN, with no atom moved, in PBE0, which has 25% exact exchange at every range, with the rest of exchange and correlation from PBE."], "values": {"band_gap_by_PBE0_in_eV": 6.08}, "structure": {"cell": {"a": 3.456, "c": 11.365}, "sites": [["Y", "2a", 0, 0, 0], ["Al", "2c", "1/3", "2/3", 0.25], ["O", "2b", 0, 0, 0.25], ["O", "4f", "1/3", "2/3", 0.0916]], "relaxed_in": "r²SCAN", "starting_structure": "a calculated one from the Materials Project"}, "notes_on_the_results": {"notes": ["Band gap (PBE0): 6.08 eV, indirect, from K to Γ. The least direct gap is 6.43 eV, at Γ. r²SCAN's own gap is 4.37 eV, and its least direct gap is 4.70 eV."]}, "run_times": {"this_calculation": ["PBE0 single point with band energies (10 atoms, 72 k-points, bands at 1 k-point): 10 s on 16 vCPUs (Intel Xeon)."]}}